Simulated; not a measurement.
{"formula": "Ca3Ag2Sn3", "space_group": "Cmcm", "property": "Mössbauer parameters", "of": {"nucleus": "119Sn"}, "method": {"name": "r²SCAN", "program": "dft", "known_error": "In our tests its isomer shifts missed 27 measured ones by 0.12 mm/s on average, and its splittings were typically a quarter off, and too large for tin(II)."}, "notes": ["The parameters are for atoms at rest. Velocities are for the γ ray of 23.87 keV. The splitting has the sign of eQVzz, for the excited level's tabulated quadrupole moment Q of −132 mb (Stone, IAEA, INDC(NDS)-0833, 2021). A site's number counts its element's sites in the structure's order.", "The isomer shift is against CaSnO₃ or SnO₂, from the density at the nucleus by a straight line that is fitted to the measured shifts of 27 sites. How well it ranks similar crystals hasn't been tested.", "Spin–orbit coupling is left out, which can move the gradients at and beside Sn. In our tests it moved some heavy elements' by next to nothing, and Bi's in Bi₂Se₃ by over half."], "values": {"sites": {"Sn1": {"isomer_shift_mm_per_s": 1.88, "quadrupole_splitting_mm_per_s": -0.62, "Vzz_1e21_V_per_m2": 7.31, "asymmetry": 0.34, "Vzz_axis": "along c"}, "Sn2": {"isomer_shift_mm_per_s": 1.96, "quadrupole_splitting_mm_per_s": -1.13, "Vzz_1e21_V_per_m2": 13.5, "asymmetry": 0.31, "Vzz_axis": "at 73° to its shortest bond (to Ag)"}}, "mean_isomer_shift_mm_per_s": 1.93}, "structure": {"cell": {"a": 4.716, "b": 11.3, "c": 15.71}, "sites": [["Ca", "4c", 0, 0.1401, 0.25], ["Ca", "8f", 0, 0.411, 0.1102], ["Ag", "8f", 0, 0.2919, 0.6019], ["Sn", "4c", 0, 0.8484, 0.25], ["Sn", "8f", 0, 0.1152, 0.0396]], "relaxed_in": "r²SCAN", "starting_structure": "a calculated one from the Alexandria database"}, "ground_state": {"method": "r²SCAN", "program": "dft", "energy_above_hull_meV_per_atom": 29, "magnetic_order": "none"}, "notes_on_the_results": {"notes": ["By Löwdin's projections, Sn1's valence shell holds 1.48 s and 3.54 p electrons, of which the p orbital along the axis of Vzz holds 1.09 electrons, and the two across it 1.22 each on average; Sn2's valence shell holds 1.49 s and 3.23 p electrons, of which the p orbital along the axis of Vzz holds 0.94 electrons, and the two across it 1.15 each on average. These counts move charge from anions to cations, so they compare only between sites with like neighbours, and to about 0.03 electron. In our tests such counts followed large changes of a gradient, but not always those of about 10%. In a few test crystals an s electron was worth about +3.6 mm/s of shift, and a p electron −0.4."]}, "run_times": {"this_property": ["r²SCAN single point with electric field gradients, 2 runs (16 atoms): 17 s (288 k-points) and 28 s (480 k-points) on 16 vCPUs (AMD EPYC).", "r²SCAN single point (16 atoms, 288 k-points): 19 s on 16 vCPUs (AMD EPYC).", "Together these used 17 vCPU-minutes."]}}